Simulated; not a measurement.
{"formula": "Cu2Cr3NbS8", "space_group": "Pmna", "property": "relaxed structure and formation energy", "method": {"name": "r²SCAN", "program": "dft", "known_error": "On magnetic metals in our tests, it missed measured formation enthalpies by 0.08 eV per atom and volumes by 2% on average. Its competing phases and elements may have used any of our builds. Put on one zero, their energies agreed within 0.13 meV per atom in nine of ten, but about one magnetic run in fifty ended in another state."}, "notes": ["A learned potential took the relaxation's first steps, and DFT finished it. No distortion of lower symmetry was looked for, except any that an order of spins or orbitals brings, so the crystal may be unstable against one.", "The hull is built from a list of measured and predicted phases of these elements, in the same method. Most of those were relaxed by a learned potential and then loosely by DFT, which in a few left the potential's cell as it was.", "In our tests the cohesive energies of 22 transition metals missed by 0.4 eV per atom on average, and a compound carries its elements' errors in proportion.", "A label such as Cr1 counts that element's sites, in the structure's order.", "The formation energy is relative to fcc Cu, antiferromagnetic bcc Cr, bcc Nb and orthorhombic S₈.", "r²SCAN can give a metal moments that are too large, or that the real one lacks, and can choose the wrong order."], "caution": "Some of these results are doubtful; see the notes after them.", "values": {"formation_energy_eV_per_atom": -0.953, "energy_above_hull_meV_per_atom": 0, "cohesive_energy_eV_per_atom": 4.4, "band_gap_eV": 0.0, "states_at_fermi_level_per_eV_per_atom": 0.019, "unenhanced_sommerfeld_coefficient_mJ_per_K2_per_mol_of_atoms": 0.04, "density_g_per_cm3": 4.28, "volume_Å3_per_atom": 17.53, "magnetic_order": "antiferromagnetic", "kind_of_order_is_decided_in_this_method": true, "net_moment_μB_per_formula_unit": 0.0, "dimensions_of_bonding": 3, "is_polar": false, "nearest_neighbours_Å": {"Cu–S": 2.24, "Cr–S": 2.39, "Nb–S": 2.46}, "neighbours": {"Cu": "4 S (1 at 2.24, 2 at 2.26 and 1 at 2.27 Å) [CuS₄ tetrahedron]", "Cr1 and Cr2": "6 S at 2.39 to 2.43 Å [CrS₆ octahedron, angles 85 to 96°]", "Nb": "6 S at 2.46 Å [NbS₆ octahedron]", "S1": "1 Cu at 2.24 Å and 3 Cr at 2.39 Å", "S2 and S3": "1 Cu at 2.26 to 2.27 Å, 2 Cr at 2.42 to 2.43 Å and 1 Nb at 2.46 Å"}, "shortest_distances_of_other_pairs_Å": {"Cr–Nb": 3.48, "Cr–Cr": 3.53}, "lowest_mixture_of_other_formulas": [{"formula": "CuCr2S4", "space_group": "Fd-3m", "share_of_atoms": 0.75, "formation_energy_eV_per_atom": -0.89, "structure_is_from": "the Materials Project"}, {"formula": "CuNb2S4", "space_group": "Cm", "share_of_atoms": 0.25, "formation_energy_eV_per_atom": -1.129, "structure_is_from": "our own calculations"}], "energy_above_that_mixture_meV_per_atom": -3}, "structure": {"cell": {"a": 7.098, "b": 6.964, "c": 9.931}, "sites": [["Cu", "4h", 0, 0.2335, 0.3744], ["Cr", "2a", 0, 0, 0], ["Cr", "4g", 0.25, 0.7438, 0.25], ["Nb", "2d", 0, 0.5, 0], ["S", "4h", 0, 0.0258, 0.7595], ["S", "4h", 0, 0.4954, 0.7526], ["S", "8i", 0.2409, 0.2456, 0.9934]], "relaxed_in": "r²SCAN", "before_relaxation": {"source": "a calculated one from the Materials Project", "space_group": "P222_1", "cell": {"a": 7.008, "b": 7.144, "c": 9.909}, "sites": [["Cu", "4e", 0.2311, 0.2431, 0.3781], ["Cr", "2a", 0.2574, 0, 0], ["Cr", "2b", 0.2598, 0.5, 0], ["Cr", "2c", 0, 0.7522, 0.25], ["Nb", "2d", 0.5, 0.7334, 0.25], ["S", "4e", 0.0306, 0.2504, 0.9899], ["S", "4e", 0.2412, 0.4948, 0.7554], ["S", "4e", 0.247, 0.0146, 0.7561], ["S", "4e", 0.4932, 0.2481, 0.9993]]}}, "notes_on_the_results": {"notes": ["The states at the Fermi level are averaged over about 0.1 eV. The mesh of k-points doesn't resolve so few, so they and the Sommerfeld coefficient are only rough.", "The crystal's relaxation began in space group P222_1 with 28 atoms in the primitive cell, and ended within 0.03 Å of the higher symmetry of space group Pmna.", "Through its 4 S, Cu shares corners with 9 Cr and 3 Nb. Through its 6 S, each Cr shares edges with 4 Cr and 2 Nb, and corners with 6 Cu. Through its 6 S, Nb shares edges with 6 Cr, and corners with 6 Cu.", "Another structure of this formula, one from the Materials Project in space group C2, lies 3 meV per atom above the crystal, which counts as a tie, and has nearly the same volume.", "Any gap is under 0.05 eV, as the valence and conduction bands touch or nearly do.", "Its bands, in r²SCAN, touch or overlap only slightly, and that functional can close a real gap."]}, "run_times": {"relaxation_and_ground_state": ["The learned potential PET-OMat, first guess at the structure, which DFT may not use (28 atoms): 9 s on 4 vCPUs (AMD EPYC).", "r²SCAN single point (28 atoms, 24 k-points, spin-polarised): 32 s on 4 vCPUs (AMD EPYC).", "r²SCAN single point, 18 runs (light settings): from 11 s (28 atoms, 72 k-points) to 58 s (56 atoms, 36 k-points, spin-polarised) on 16 vCPUs (AMD EPYC), summing to 9.8 min.", "r²SCAN relaxation, 9 runs (spin-polarised): from 38 s (28 atoms, 192 k-points, 2 steps) to 2.4 min (56 atoms, 54 k-points, 4 steps) on 16 vCPUs (AMD EPYC), summing to 12 min.", "r²SCAN single point with band energies, 2 runs (56 atoms, 96 k-points, spin-polarised): 2.5 min (bands at 15 k-points) and 5.7 min (bands at 79 k-points) on 16 vCPUs (AMD EPYC).", "Together these used 8.0 vCPU-hours."]}}